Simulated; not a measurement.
{"material": "amorphous Zr₆₉Mg₃₁ oxide", "nominal_atomic_percent": {"Mg": 11.52, "O": 62.83, "Zr": 25.65}, "how_its_cells_were_made": "The learned potential PET-MAD-S 1.6 cooled 6 melts of about 101 atoms (starting temperature 3500 to 3900 K) at 76 to 250 K/ps, with its pressure corrected to DFT's, to 45% of their starting temperature, and then to 300 K in a few ps. VASP, in r²SCAN+rVV10 without spin, then relaxed each glass's atoms and volume at 0 K. Springs kept the hot anions from pairing. So fast a quench leaves more disorder than a real glass has, and the composition may really crystallise or unmix.", "cell": "Number 4 of 6. One cell's values scatter about the glass's.", "atoms_in_the_cell": {"Mg": 12, "O": 64, "Zr": 26}, "structure": {"method": "A learned potential's quench, last relaxed in r²SCAN+rVV10 by our DFT code.", "cubic_cell_side_angstrom": 10.792, "positions_angstrom": {"Mg": [[7.82, 0.09, 6.85], [9.25, 6.34, 1.7], [0.47, 3.94, 2.4], [3.35, 1.42, 4.21], [9.75, 8.95, 0.37], [4.02, 7.62, 4.55], [5.22, 2.71, 6.37], [10.68, 5.21, 8.31], [4.43, 7.03, 10.62], [3.48, 9.44, 2.02], [7.54, 4.15, 7.25], [1.47, 9.62, 4.78]], "O": [[4.06, 10.6, 5.24], [7.2, 2.98, 10.56], [10.74, 8.91, 3.58], [8.36, 5.58, 0.07], [7.81, 1.98, 7.77], [7.33, 3.06, 2.43], [2.09, 7.48, 9.03], [4.21, 3.33, 3.66], [5.82, 3.55, 8.2], [1.68, 5.51, 1.89], [2.76, 10.47, 8.25], [10.11, 2.46, 1.89], [1.11, 1.83, 9.45], [4.7, 8.53, 9.05], [0.7, 9.15, 6.62], [4.74, 1.18, 7.51], [6.42, 10.4, 8.33], [5.86, 9.02, 5.94], [8.66, 6.19, 5.36], [0.85, 6.85, 4.99], [9.71, 10.7, 1.36], [6.79, 0.53, 10.79], [5.94, 6.79, 4.56], [2.99, 3.83, 8.09], [1.21, 3.68, 4.31], [6.7, 0.94, 5.36], [7.24, 6.25, 7.68], [0.35, 9.54, 9.82], [5.78, 5.54, 10.1], [4.77, 3.37, 0.89], [2.16, 2.68, 1.48], [9.48, 3.97, 7.57], [0.07, 7.39, 1.08], [4.34, 10.28, 0.16], [10.32, 5.57, 3.15], [3.3, 8.11, 6.37], [5.08, 8.74, 2.96], [9.5, 1.63, 10.26], [1.53, 0.67, 4.12], [6.83, 3.59, 5.33], [7.46, 0.52, 2.82], [5.16, 5.62, 2.15], [0.76, 2.01, 6.9], [8.49, 8.27, 1.84], [4.67, 4.72, 6.03], [9.65, 0.28, 7.67], [10.41, 7.11, 8.03], [4.06, 2.0, 9.74], [8.43, 8.98, 6.76], [9.5, 3.29, 4.78], [2.07, 0.05, 0.83], [7.54, 5.71, 2.56], [2.54, 8.52, 3.52], [1.17, 5.22, 6.74], [8.29, 8.6, 9.69], [0.4, 4.88, 10.09], [9.43, 0.68, 4.6], [4.39, 0.58, 2.7], [7.5, 8.89, 4.08], [2.9, 8.03, 0.68], [3.16, 2.4, 5.93], [3.29, 5.39, 10.73], [6.21, 7.77, 0.47], [3.34, 5.7, 4.05]], "Zr": [[0.47, 1.34, 0.57], [1.08, 7.24, 3.04], [1.44, 6.34, 10.7], [10.3, 5.21, 5.13], [2.45, 9.4, 9.97], [7.35, 7.52, 6.03], [9.09, 9.87, 3.19], [7.9, 2.16, 4.22], [10.02, 9.12, 8.06], [3.43, 4.52, 2.11], [6.12, 9.53, 10.16], [3.78, 1.41, 0.95], [1.56, 7.37, 6.98], [5.59, 4.84, 4.24], [4.52, 9.85, 7.2], [6.7, 4.51, 1.04], [8.18, 1.63, 1.07], [9.98, 2.1, 8.35], [6.32, 1.67, 9.0], [5.77, 10.31, 4.17], [4.32, 4.06, 9.54], [0.29, 1.89, 4.98], [7.44, 6.72, 9.61], [2.75, 4.36, 5.66], [6.7, 7.55, 2.59], [2.65, 1.78, 7.96]]}}, "density": {"method": "The volume that VASP's r²SCAN+rVV10 gave after the learned potential's quench.", "known_error": "It was 4% from the measured density (root mean square) in 45 oxide glasses and dense films.", "g_per_cm3": 4.87}, "thermal_conductivity": {"method": "Calculated by the harmonic theory of Allen and Feldman, in r²SCAN+rVV10 without spin, by our plane-wave PAW DFT code. That relaxed the cell's atoms again at its volume, to 0.003 eV/Å, and found its force constants by perturbation theory, at 500 eV and Γ. They were interpolated to 4×4×4 wavevectors, with the long-ranged forces of the Born charges. A mode's diffusivity sums its couplings to the others by the heat flux, and we gave that sum's delta function a Gaussian's standard deviation of 1.1 meV, which is four spacings of the lower half of the modes. The modes have Bose–Einstein statistics, and the structure is frozen at every temperature. Anharmonicity, the long free paths of sound waves, any electrons' heat and a film's interfaces are left out.", "known_error": "It usually reads low, and it failed its check on films. For about 55 bulk oxide glasses at room temperature, it gave a median 0.8 of the measured value, and 0.65 to 1.1 for eight in ten. About a quarter of those were measured as diffusivities, which we multiplied by our own heat capacities. For 19 oxide and nitride films the median was 0.8 too, but that range was 0.5 to 1.6, and it predicted the changes between one laboratory's films no better than assuming none. In–Zn and In–Ga–Zn oxides read 0.45 to 0.75, and no oxide of Hf or Zr could be checked. Other temperatures are nearly unchecked, and the cold values can be much lower still, as Si₃N₄'s was at 100 K.", "at_300_k_w_per_m_k": 1.06, "along_x_y_and_z_at_300_k_w_per_m_k": [1.08, 1.1, 0.989], "by_temperature_w_per_m_k": {"100 K": 0.497, "150 K": 0.718, "200 K": 0.874, "250 K": 0.981, "300 K": 1.06, "400 K": 1.15, "500 K": 1.19, "600 K": 1.22}}, "dielectric_response": {"method": "Perturbation theory in r²SCAN+rVV10 by our DFT code, on a shifted 2×2×2 mesh, with the ions' part from the harmonic modes at Γ. One soft mode can dominate that part in a cell.", "known_error": "These weren't themselves checked against measurements. In 356 oxide cells both constants were a median 2% above those of a method in VASP, whose static constant erred by about 25% against measured oxides. That one was 1.6 to 1.8 times too high for five of nine films with much La or Zr, and only 0.4 to 0.6 of the four highest measured constants, those of Nb₂O₅, SrTa₂O₆, LaLuO₃ and a bismuth borate.", "electronic_dielectric_constant": 4.2, "static_dielectric_constant": 20.4, "mean_born_charges_e": {"Mg": 2.16, "O": -2.41, "Zr": 4.93}}, "notes_on_the_results": {"remarks": ["1 of the 6 melts showed Bragg peaks at first, and ended amorphous only when cooled again, faster."]}, "run_times": ["r²SCAN+rVV10 relaxation, perturbation theory with a field and Allen–Feldman sums in our DFT code (102 atoms): 507 s on 16 vCPUs (AMD EPYC)."]}